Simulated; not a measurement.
{"formula": "MgZn2Ga8", "space_group": "C2/m", "property": "plasma frequency and Fermi velocity", "method": {"name": "r²SCAN", "program": "The DFT code and BoltzTraP2 26.3.1", "known_error": "In our tests on 28 metals, its plasma frequencies missed the measured ones by 13% in the median and were mostly too high, most of all in the magnets Fe and FeSn, at 1.7 and 2.6 times the measured."}, "notes": ["BoltzTraP2 interpolated the bands from 6421 irreducible k-points. The sums over the Fermi surface are at 300 K, without spin–orbit coupling. The plasma frequency is Drude's, unscreened. All electrons are taken to have one mean free path λ, which isn't calculated. Correlations that make electrons heavier are left out."], "structure": {"cell": {"a": 15.042, "b": 3.881, "c": 6.699, "beta": 102.98}, "sites": [["Mg", "2a", 0, 0, 0], ["Zn", "4i", 0.2801, 0, 0.3892], ["Ga", "4i", 0.0992, 0, 0.421], ["Ga", "4i", 0.1774, 0, 0.8792], ["Ga", "4i", 0.3487, 0, 0.8319], ["Ga", "4i", 0.4518, 0, 0.2999]], "relaxed_in": "r²SCAN", "starting_structure": "a calculated one from the Alexandria database"}, "values": {"plasma_frequency_eV": 8.53, "rms_fermi_velocity_1e5_m_per_s": 11.9, "resistivity_times_mean_free_path_1e-16_ohm_m2": 8.44, "lowest_plasma_frequency_eV": 7.99, "highest_plasma_frequency_eV": 9.03, "resistivity_times_mean_free_path_along_best_axis_1e-16_ohm_m2": 7.81, "resistivity_times_mean_free_path_along_worst_axis_1e-16_ohm_m2": 9.26}, "ground_state": {"method": "r²SCAN", "program": "dft", "energy_above_hull_meV_per_atom": 110, "magnetic_order": "none"}, "notes_on_the_results": {"notes": ["The plasma frequency is 9.03 eV along b, 8.56 normal to the bc plane and 7.99 along c, with a root mean square of 8.53. On their own k-mesh, these sums have 0.34 states per eV and atom at the Fermi level.", "The resistivity times λ is 7.81 × 10⁻¹⁶ Ω m² along b, 8.37 at 3° from the normal to the bc plane and 9.26 at 3° from c, with a harmonic mean of 8.44."]}, "run_times": {"this_property": ["r²SCAN single point with band energies, 13 runs (11 atoms, 240 k-points): from 11 s (bands at 121 k-points) to 44 s (bands at 1,606 k-points) on 16 vCPUs (AMD EPYC), summing to 5.4 min.", "BoltzTraP2, band interpolation and Boltzmann transport, 4 runs (11 atoms): from 16 s (8 bands, 121 irreducible k-points) to 47 s (9 bands, 2,269 irreducible k-points) on 4 vCPUs (AMD EPYC), summing to 1.7 min.", "BoltzTraP2, band interpolation and Boltzmann transport (11 atoms, 9 bands, 6,421 irreducible k-points): 2.1 min on 32 vCPUs (AMD EPYC).", "Together these used 2.7 vCPU-hours."]}}